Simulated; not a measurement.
{"formula": "C15H12S4", "space_group": "P2_12_12", "property": "electric field gradients and quadrupole couplings", "method": {"name": "r²SCAN+rVV10", "program": "dft", "known_error": "In our tests on 74 crystals, 83 quadrupole couplings of various elements lay typically 10% from the measured ones, and within 25% four times in five, though small ones can be far off."}, "notes": ["The gradients are for atoms at rest. Vzz is the tensor's principal value of largest size. A coupling is the size of eQVzz/h, for the isotope's tabulated quadrupole moment Q (Stone, IAEA, INDC(NDS)-0833, 2021). A site's number counts its element's sites in the structure's order.", "Our tests had no ²H. Where water or a CH₃, NH₃ or NH₄ group turns, a measured coupling is an average, and can be far smaller."], "caution": "Some of these results are doubtful; see the notes after them.", "values": {"sites": {"C1": {"Vzz_1e21_V_per_m2": -2.86, "asymmetry": 0.94}, "C2": {"Vzz_1e21_V_per_m2": 3.09, "asymmetry": 0.18}, "C3": {"Vzz_1e21_V_per_m2": 3.04, "asymmetry": 0.04}, "C4": {"Vzz_1e21_V_per_m2": 3.26, "asymmetry": 0.68}, "C5": {"Vzz_1e21_V_per_m2": 2.03, "asymmetry": 0.91}, "C6": {"Vzz_1e21_V_per_m2": 3.5, "asymmetry": 0.12}, "C7": {"Vzz_1e21_V_per_m2": 3.37, "asymmetry": 0.18}, "C8": {"Vzz_1e21_V_per_m2": 3.06, "asymmetry": 0.06}, "H1": {"Vzz_1e21_V_per_m2": 2.86, "asymmetry": 0.07, "isotope": "2H", "quadrupole_coupling_size_MHz": 0.197, "highest_NQR_line_MHz": 0.151}, "H2": {"Vzz_1e21_V_per_m2": 2.84, "asymmetry": 0.07, "isotope": "2H", "quadrupole_coupling_size_MHz": 0.196, "highest_NQR_line_MHz": 0.151}, "H3": {"Vzz_1e21_V_per_m2": 2.65, "asymmetry": 0.07, "isotope": "2H", "quadrupole_coupling_size_MHz": 0.183, "highest_NQR_line_MHz": 0.141}, "H4": {"Vzz_1e21_V_per_m2": 2.87, "asymmetry": 0.05, "isotope": "2H", "quadrupole_coupling_size_MHz": 0.199, "highest_NQR_line_MHz": 0.152}, "H5": {"Vzz_1e21_V_per_m2": 2.86, "asymmetry": 0.06, "isotope": "2H", "quadrupole_coupling_size_MHz": 0.197, "highest_NQR_line_MHz": 0.151}, "H6": {"Vzz_1e21_V_per_m2": 2.84, "asymmetry": 0.04, "isotope": "2H", "quadrupole_coupling_size_MHz": 0.196, "highest_NQR_line_MHz": 0.149}, "S1": {"Vzz_1e21_V_per_m2": 18.0, "asymmetry": 0.93, "Vzz_axis": "at 41° to its shortest bond (to C)", "isotope": "33S", "quadrupole_coupling_size_MHz": 30.2, "highest_NQR_line_MHz": 17.1}, "S2": {"Vzz_1e21_V_per_m2": -22.1, "asymmetry": 0.37, "Vzz_axis": "at 88° to its shortest bond (to C)", "isotope": "33S", "quadrupole_coupling_size_MHz": 37.0, "highest_NQR_line_MHz": 18.9}}}, "structure": {"cell": {"a": 11.495, "b": 14.403, "c": 4.105}, "sites": [["C", "2a", 0, 0, 0.1852], ["C", "4c", -0.0002, 0.2819, 0.7471], ["C", "4c", -0.0015, 0.3643, 0.9212], ["C", "4c", 0.1055, 0.1404, 0.5429], ["C", "4c", 0.1025, 0.2297, 0.7181], ["C", "4c", 0.0997, 0.3969, 0.0672], ["C", "4c", 0.2042, 0.2643, 0.8632], ["C", "4c", 0.2028, 0.3472, 0.0343], ["H", "4c", 0.0824, 0.5976, 0.9431], ["H", "4c", 0.0802, 0.7407, 0.632], ["H", "4c", 0.0771, 0.0119, 0.036], ["H", "4c", 0.0987, 0.4604, 0.2091], ["H", "4c", 0.2183, 0.8729, 0.8527], ["H", "4c", 0.2163, 0.7245, 0.1586], ["S", "4c", 0.0316, 0.8966, 0.4123], ["S", "4c", 0.2246, 0.0786, 0.4847]], "relaxed_in": "r²SCAN+rVV10", "starting_structure": "a measured one from the Crystallography Open Database"}, "ground_state": {"method": "r²SCAN+rVV10", "program": "dft", "energy_above_hull_meV_per_atom": 175, "magnetic_order": "none"}, "notes_on_the_results": {"notes": ["By Löwdin's projections, S1's p orbital along the axis of Vzz holds 0.96 electrons, and the two across it 1.52 each on average; S2's p orbital along the axis of Vzz holds 1.85 electrons, and the two across it 1.25 each on average. These counts move charge from anions to cations, so they compare only between sites with like neighbours, and to about 0.03 electron. In our tests such counts followed large changes of a gradient, but not always those of about 10%.", "Where the asymmetry is near 1, Vzz's sign and axis say little.", "The remaining notes are on the crystal's structure and ground state.", "Its volume ends 6% smaller than in the measured structure from which it began. The calculation leaves out thermal and zero-point expansion.", "In our tests on crystals of molecules, so narrow a gap in r²SCAN+rVV10 was typically 25 to 40% narrower than HSE06's, which may itself be too narrow."]}, "run_times": {"this_property": ["r²SCAN+rVV10 single point with electric field gradients (62 atoms, 56 k-points): 26 s on 16 vCPUs (Intel Xeon).", "r²SCAN+rVV10 single point (62 atoms, 56 k-points): 40 s on 16 vCPUs (Intel Xeon).", "Together these used 18 vCPU-minutes."]}}